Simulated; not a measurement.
{"formula": "CAs2O5", "space_group": "P1", "property": "Pockels effect", "method": {"name": "r²SCAN perturbation theory for χ⁽²⁾, the Raman tensors and the Born charges, and r²SCAN+rVV10 finite displacements for the vibrations at Γ, in a clamped cell at 0 K and at low optical frequency", "program": "The DFT code, with our own scripts for combining those by Veithen, Gonze and Ghosez's formula", "known_error": "In our tests on ten bulk crystals with gaps over 1.5 eV in r²SCAN, a main entry was typically 16% from the measured one and 0.6 to 1.3 times it, but three or four times off against films of AlN and GaN, and other entries were rougher."}, "notes": ["r is in Voigt's notation, with x along a and y in the plane of a and b. Symmetry gives the entries that aren't listed, and all change sign in the inverted crystal.", "Each largest value is over all polarisations of the light and directions of the field. The field's sense, which isn't given, is the one that makes r positive, and its parts' signs follow that.", "A field E changes the refractive index n by −n³rE/2.", "The electrons' and the ions' parts are given for the six largest entries only.", "The remaining notes are on the crystal's structure and ground state.", "The gap in r²SCAN+rVV10 is typically 20 to 30% too narrow, by our tests."], "caution": "The crystal's structure or ground state is in some doubt; see the notes after the results.", "structure": {"cell": {"a": 4.555, "b": 4.905, "c": 5.516, "alpha": 93.15, "beta": 98.22, "gamma": 112.85}, "sites": [["C", "1a", 0, 0, 0], ["As", "1a", 0.0917, 0.5848, 0.6876], ["As", "1a", 0.4907, 0.0716, 0.3781], ["O", "1a", 0.0308, 0.7403, 0.9819], ["O", "1a", 0.2173, 0.2023, 0.1733], ["O", "1a", 0.1822, 0.9291, 0.5587], ["O", "1a", 0.6793, 0.4418, 0.5317], ["O", "1a", 0.7879, 0.0506, 0.8745]], "relaxed_in": "r²SCAN+rVV10", "starting_structure": "a calculated one from the Alexandria database"}, "values": {"largest_r_pm_per_V": 11.1, "largest_n3r_pm_per_V": 65.0, "largest_n3r_over_the_permittivity_along_the_field_pm_per_V": 8.79, "of_the_largest_r": {"light_polarised": "at θ = 63° from z and φ = −75° from x", "field": "at θ = 64° from z and φ = −90° from x", "electrons_part_pm_per_V": 1.31, "ions_part_pm_per_V": 9.8, "clamped_permittivity_along_the_field": 8.6, "vibrations_that_give_most": [{"frequency_cm-1": 121, "part_pm_per_V": 3.14, "kinetic_energy": "75% on O and 15% on As"}, {"frequency_cm-1": 109, "part_pm_per_V": 2.76, "kinetic_energy": "72% on O and 25% on As"}, {"frequency_cm-1": 157, "part_pm_per_V": 1.3, "kinetic_energy": "76% on O and 20% on As"}]}, "of_the_largest_n3r_over_the_permittivity": {"light_polarised": "at θ = 67° from z and φ = −72° from x", "field": "at θ = 78° from z and φ = −52° from x", "refractive_index": 1.8, "r_pm_per_V": 8.76, "electrons_part_pm_per_V": 1.48, "ions_part_pm_per_V": 7.28, "clamped_permittivity_along_the_field": 5.8, "vibrations_that_give_most": [{"frequency_cm-1": 109, "part_pm_per_V": 2.01, "kinetic_energy": "72% on O and 25% on As"}, {"frequency_cm-1": 121, "part_pm_per_V": 1.9, "kinetic_energy": "75% on O and 15% on As"}]}, "r_pm_per_V": {"r22": 7.62, "r11": -4.72, "r62": -3.42, "r42": -3.26, "r23": -2.87, "r43": 2.64, "r12": -2.63, "r32": 2.44, "r53": -2.08, "r13": 1.85, "r33": -0.78, "r41": -0.76, "r31": -0.66, "r51": 0.51, "r52": 0.44, "r63": 0.35, "r21": -0.31, "r61": 0.12}, "electrons_parts_pm_per_V": {"r22": 1.04, "r11": -0.69, "r62": -0.84, "r42": -0.39, "r23": -0.4, "r43": 0.01}, "ions_parts_pm_per_V": {"r22": 6.58, "r11": -4.03, "r62": -2.58, "r42": -2.88, "r23": -2.47, "r43": 2.63}, "refractive_indices_for_light_polarised": {"at θ = 61° from z and φ = 168° from x": 1.706, "at θ = 56° from z and φ = −80° from x": 1.803, "at θ = 48° from z and φ = 48° from x": 1.918}}, "ground_state": {"method": "r²SCAN+rVV10", "program": "dft", "energy_above_hull_meV_per_atom": 57, "magnetic_order": "none"}, "notes_on_the_results": {"notes": ["The electrons' response keeps r²SCAN's own gap, which is about 4.5 eV on its k-mesh, though a mesh can miss the band edges. The cell is clamped, as above its acoustic resonances, so the part that a piezoelectric strain adds is left out.", "The product n³r is largest for about the same light and field as r.", "The remaining notes are on the crystal's structure and ground state.", "The crystal's relaxation moved far from the starting structure."]}, "run_times": {"this_property": ["r²SCAN DFPT Raman tensors and χ⁽²⁾ with their ground state (8 atoms, 48 k-points, 100-point k-mesh for the density and further k-points of its own for the field's response): 37 s on 16 vCPUs (Intel Xeon).", "r²SCAN+rVV10 finite-difference Γ-point phonons with their ground state (8 atoms, 100 k-points): 85 s on 16 vCPUs (Intel Xeon).", "r²SCAN DFPT permittivity and Born charges with their ground state (8 atoms, 100 k-points, further k-points of its own for the field's response): 13 s on 16 vCPUs (Intel Xeon).", "Together these used 36 vCPU-minutes."]}}